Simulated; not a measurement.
{"material": "amorphous Al₇₀Mg₃₀ oxynitride with 9% N", "family": "amorphous high-κ oxides", "design": {"base": "Al", "second": "Mg", "second_percent": 30, "third": null, "third_percent": 0, "fourth": null, "fourth_percent": 0, "nitrogen": 9}, "nominal_atomic_percent": {"Al": 30.54, "Mg": 13.09, "N": 5.07, "O": 51.29}, "method": "One cell of this glass, which learned potentials quenched from the melt and DFT then relaxed. One cell's values scatter about the glass's. Springs kept the hot anions from pairing. So fast a quench leaves more disorder than a real glass has, and the composition may really crystallise or unmix. VASP then calculated the cells in r²SCAN+rVV10 at one k-point, without spin. A cell counts as relaxed if no force is over 0.15 eV/Å. A learned potential proposes how the ions follow a strain or a field, and directions in which it slides are pinned. That can leave one cell's modulus a fifth too high. The moduli are Voigt's averages, an upper bound. Neighbours are counted within 1.32 times the cation's usual distance to its three nearest anions, and their means are over the cations. The mean bond length averages each kind of bond's median. The formation energy is from the elements' crystals and molecules, whose runs had their own cutoff and k-meshes, with no correction. The electrons' responses are plain r²SCAN's. The spectrum is of independent electrons on a finer mesh, with the empty bands raised by HSE06's shift. Tauc's line is fitted where α is 30,000 to 200,000 per cm, and no gap is given where it ends well below the cells' lowest transitions. The index is at 633 nm, from ε∞ in a finite field, with that spectrum's dispersion.", "check_against_measurements": {"summary": "Against measurements on dense films and bulk glasses of oxides and oxynitrides, this method's mean error, and its root-mean-square error in a change, were: density 1% low and 5% (45 cases); Young's modulus 18% low and 21% (29 cases); index 1% high and 3% (34 cases); dielectric constant κ 3% low and 37% (76 cases); Tauc gap 13% low and 23% (31 cases, and 1 with no value). Over amorphous materials of all sorts, they were 1% high and 2% for 50 bond lengths, and 1% high and 13% for 53 coordination numbers. No formation energy or thermal conductivity was compared.", "properties": {"density": {"bar": "met", "least_change_taken_as_resolved": "12%"}, "Young's modulus": {"bar": "missed, with an error in a change of 21% (23% among films), against a bar of 11% and 64% for predicting no change", "least_change_taken_as_resolved": "26%"}, "refractive index": {"bar": "missed, with an error in a change of 4.1% among films, against a bar of 3.5% and 19% for predicting no change", "least_change_taken_as_resolved": "7%"}, "dielectric constant κ": {"bar": "missed, with an error in a change of 37% (45% among films), against a bar of 15% and 90% for predicting no change", "least_change_taken_as_resolved": "57%"}, "Tauc gap": {"bar": "missed, with an error in a change of 23%, against a bar of 9% and 39% for predicting no change", "least_change_taken_as_resolved": "26%"}, "mean bond length": {"bar": "missed, with an error in a change of 2.7% among films, against a bar of 2% and 22% for predicting no change", "least_change_taken_as_resolved": "4%"}, "mean coordination number": {"bar": "missed, with an error in a change of 13% (15% among films), against a bar of 10% and 69% for predicting no change", "least_change_taken_as_resolved": "17%"}}}, "atoms_in_the_cell": {"Al": 29, "Mg": 13, "N": 5, "O": 49}, "density_g_per_cm3": 2.856, "youngs_modulus_gpa": 128.979, "mean_coordination": 4.333, "mean_bond_length_angstrom": 1.874, "formation_energy_ev_per_atom": -2.923, "bulk_modulus_gpa": 106.754, "shear_modulus_gpa": 49.659, "failures": [], "structure_from_the_learned_potential": {"cubic_cell_side_angstrom": 10.436, "positions_angstrom": {"Al": [[1.254, 0.919, 3.918], [1.569, 7.611, 7.419], [9.72, 5.801, 9.155], [2.664, 0.313, 6.868], [6.252, 7.106, 5.706], [10.311, 0.708, 8.276], [0.028, 6.471, 1.566], [10.314, 9.419, 6.017], [4.518, 8.696, 7.924], [1.776, 3.874, 4.12], [4.065, 1.844, 5.125], [3.782, 5.647, 7.463], [0.919, 6.181, 4.768], [7.951, 2.39, 2.136], [2.794, 6.579, 2.276], [7.409, 9.735, 7.472], [9.006, 7.423, 4.294], [8.543, 3.196, 7.66], [3.118, 0.096, 10.102], [4.881, 4.368, 4.806], [8.099, 8.217, 1.732], [5.404, 9.806, 5.308], [5.019, 4.731, 1.664], [7.292, 5.435, 3.283], [5.847, 4.068, 9.258], [4.917, 2.04, 0.693], [5.846, 9.717, 10.374], [8.029, 5.217, 0.799], [7.17, 1.889, 5.193]], "Mg": [[3.596, 7.781, 4.931], [9.537, 3.436, 4.298], [0.693, 1.186, 0.857], [9.153, 0.151, 3.149], [5.689, 1.624, 7.926], [2.927, 2.566, 8.563], [3.015, 9.609, 2.091], [0.908, 3.829, 7.059], [6.445, 6.924, 8.9], [6.114, 0.404, 2.531], [0.571, 8.57, 10.236], [8.328, 0.841, 10.256], [3.389, 7.29, 10.215]], "N": [[4.555, 0.213, 0.88], [6.391, 8.163, 7.23], [7.612, 1.335, 3.579], [0.513, 4.513, 5.273], [8.269, 4.135, 2.542]], "O": [[7.141, 9.504, 1.09], [2.508, 0.863, 5.108], [5.166, 8.259, 9.641], [1.348, 9.359, 7.041], [6.749, 0.054, 8.977], [9.054, 1.857, 8.658], [7.632, 6.357, 4.797], [8.443, 8.761, 3.372], [9.632, 7.929, 0.986], [9.746, 4.445, 8.048], [5.602, 8.238, 4.551], [0.424, 7.116, 8.678], [6.864, 3.295, 8.104], [3.392, 3.446, 4.656], [9.835, 5.234, 0.467], [10.326, 10.345, 9.824], [0.816, 2.561, 3.472], [3.981, 1.662, 6.919], [8.504, 2.785, 5.933], [6.713, 1.848, 0.938], [8.01, 6.097, 9.547], [10.089, 7.719, 5.612], [2.125, 6.867, 5.91], [10.348, 0.079, 4.696], [2.196, 5.489, 3.485], [2.662, 4.365, 7.751], [5.126, 5.499, 8.591], [1.424, 0.172, 2.373], [4.891, 0.546, 4.131], [7.468, 6.583, 1.915], [6.604, 0.42, 6.273], [3.048, 8.042, 3.15], [9.29, 1.396, 1.472], [5.564, 5.092, 3.361], [6.349, 4.576, 0.448], [3.249, 7.307, 8.132], [10.204, 6.535, 3.335], [1.293, 1.54, 7.539], [4.29, 3.194, 1.791], [4.122, 6.14, 1.221], [4.835, 5.851, 5.891], [2.262, 1.6, 10.173], [1.626, 6.73, 0.987], [3.649, 10.181, 8.471], [9.163, 9.957, 7.255], [5.708, 2.907, 5.302], [3.965, 9.293, 6.254], [2.447, 9.012, 0.187], [4.763, 2.662, 9.452]]}}, "structure_relaxed_by_dft": {"cubic_cell_side_angstrom": 10.432, "positions_angstrom": {"Al": [[1.26, 0.908, 3.914], [1.559, 7.604, 7.391], [9.72, 5.79, 9.15], [2.664, 0.313, 6.872], [6.253, 7.101, 5.706], [10.297, 0.726, 8.288], [0.034, 6.47, 1.566], [10.305, 9.43, 6.028], [4.51, 8.695, 7.921], [1.779, 3.857, 4.104], [4.063, 1.844, 5.128], [3.789, 5.642, 7.469], [0.936, 6.159, 4.746], [7.951, 2.383, 2.144], [2.8, 6.569, 2.268], [7.402, 9.736, 7.473], [9.011, 7.429, 4.304], [8.541, 3.199, 7.664], [3.104, 0.096, 10.094], [4.877, 4.364, 4.812], [8.089, 8.208, 1.727], [5.407, 9.803, 5.305], [5.018, 4.725, 1.67], [7.29, 5.434, 3.288], [5.847, 4.073, 9.257], [4.918, 2.038, 0.695], [5.831, 9.716, 10.365], [8.03, 5.2, 0.804], [7.168, 1.884, 5.198]], "Mg": [[3.592, 7.805, 4.914], [9.53, 3.423, 4.294], [0.691, 1.186, 0.865], [9.152, 0.147, 3.143], [5.685, 1.635, 7.919], [2.921, 2.57, 8.568], [3.013, 9.6, 2.078], [0.915, 3.817, 7.044], [6.446, 6.932, 8.904], [6.105, 0.415, 2.527], [0.569, 8.565, 10.219], [8.315, 0.838, 10.262], [3.38, 7.273, 10.202]], "N": [[4.544, 0.216, 0.879], [6.385, 8.17, 7.225], [7.612, 1.327, 3.584], [0.517, 4.5, 5.255], [8.272, 4.131, 2.547]], "O": [[7.134, 9.494, 1.078], [2.507, 0.858, 5.109], [5.152, 8.256, 9.638], [1.353, 9.357, 7.036], [6.734, 0.062, 8.974], [9.042, 1.872, 8.684], [7.634, 6.36, 4.796], [8.438, 8.755, 3.364], [9.626, 7.921, 0.979], [9.752, 4.436, 8.044], [5.595, 8.231, 4.551], [0.427, 7.105, 8.664], [6.859, 3.308, 8.093], [3.393, 3.438, 4.654], [9.834, 5.233, 0.469], [10.312, 10.338, 9.825], [0.822, 2.546, 3.452], [3.978, 1.665, 6.919], [8.504, 2.773, 5.942], [6.71, 1.84, 0.945], [8.004, 6.077, 9.535], [10.062, 7.734, 5.642], [2.118, 6.887, 5.869], [10.348, 0.074, 4.69], [2.207, 5.471, 3.467], [2.662, 4.365, 7.75], [5.118, 5.51, 8.61], [1.415, 0.153, 2.368], [4.888, 0.55, 4.129], [7.47, 6.574, 1.914], [6.594, 0.422, 6.274], [3.052, 8.036, 3.133], [9.285, 1.391, 1.468], [5.562, 5.089, 3.366], [6.349, 4.561, 0.456], [3.244, 7.303, 8.104], [10.221, 6.562, 3.338], [1.284, 1.544, 7.538], [4.28, 3.19, 1.792], [4.132, 6.136, 1.215], [4.84, 5.841, 5.905], [2.247, 1.597, 10.166], [1.633, 6.72, 0.977], [3.641, 10.18, 8.468], [9.154, 9.982, 7.259], [5.708, 2.903, 5.304], [3.967, 9.298, 6.254], [2.442, 9.001, 0.178], [4.766, 2.661, 9.45]]}}, "run_times": ["melt and quench on the learned potential PET-MAD-S 1.6 (with VASP's single points, to correct its pressure), 6 runs (96 to 101 atoms): 2,847 to 3,233 s each on 4 vCPUs (Intel Xeon).", "r²SCAN+rVV10 relaxation in VASP, 6 runs (96 to 101 atoms): 191 to 394 s each on 16 vCPUs (AMD EPYC, Intel Xeon).", "r²SCAN response to a field in VASP, 4 runs (96 to 101 atoms): 469 to 969 s each on 16 vCPUs (AMD EPYC).", "r²SCAN+rVV10 force constants in VASP, 4 runs (96 to 101 atoms): 350 to 807 s each on 16 vCPUs (AMD EPYC).", "r²SCAN+rVV10 elastic constants in VASP, 6 runs (96 to 101 atoms): 517 to 933 s each on 16 vCPUs (AMD EPYC, Intel Xeon).", "HSE06 levels in VASP, 4 runs (96 to 101 atoms): 77 to 147 s each on 16 vCPUs (AMD EPYC, Intel Xeon).", "r²SCAN optical spectrum in VASP, 4 runs (96 to 101 atoms): 328 to 590 s each on 16 vCPUs (AMD EPYC, Intel Xeon)."]}